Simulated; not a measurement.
{"formula": "KCu3F6", "space_group": "P1", "property": "relaxed structure and formation energy", "method": {"name": "r²SCAN", "program": "dft", "known_error": "On oxides and halides in our tests, it missed measured formation enthalpies by 0.07 eV per atom and volumes by 1% on average. Its competing phases and elements may have used any of our builds. Put on one zero, their energies agreed within 0.13 meV per atom in nine of ten, but about one magnetic run in fifty ended in another state."}, "notes": ["The hull is built from a list of measured and predicted phases of these elements, in the same method. Most of those were relaxed by a learned potential and then loosely by DFT, which in a few left the potential's cell as it was.", "In our tests the cohesive energies of 22 transition metals missed by 0.4 eV per atom on average, and a compound carries its elements' errors in proportion.", "A label such as Cu1 counts that element's sites, in the structure's order.", "The formation energy is relative to bcc K, fcc Cu and F₂ molecules.", "Our list of phases has no other structure of this formula, so none was compared.", "Without a U, r²SCAN can turn an insulating oxide or halide with moments into a metal.", "r²SCAN can give a metal moments that are too large, or that the real one lacks, and can choose the wrong order."], "caution": "Some of these results are doubtful; see the notes after them.", "structure": {"cell": {"a": 5.488, "b": 5.529, "c": 5.599, "alpha": 62.68, "beta": 67.34, "gamma": 62.5}, "sites": [["K", "1a", 0, 0, 0], ["Cu", "1a", 0.2292, 0.2226, 0.307], ["Cu", "1a", 0.5466, 0.5168, 0.3916], ["Cu", "1a", 0.7249, 0.7576, 0.7853], ["F", "1a", 0.0775, 0.9192, 0.52], ["F", "1a", 0.3955, 0.515, 0.1277], ["F", "1a", 0.4703, 0.1223, 0.5751], ["F", "1a", 0.545, 0.9195, 0.0952], ["F", "1a", 0.7721, 0.5168, 0.5832], ["F", "1a", 0.9741, 0.4481, 0.0382]], "relaxed_in": "r²SCAN", "before_relaxation": {"source": "a calculated one from the Alexandria database", "space_group": "P1", "cell": {"a": 5.582, "b": 5.59, "c": 5.696, "alpha": 62.23, "beta": 67.77, "gamma": 63.64}, "sites": [["K", "1a", 0, 0, 0], ["Cu", "1a", 0.2256, 0.2211, 0.3073], ["Cu", "1a", 0.5451, 0.5142, 0.3942], ["Cu", "1a", 0.7212, 0.7595, 0.7881], ["F", "1a", 0.0622, 0.9242, 0.5256], ["F", "1a", 0.3909, 0.5189, 0.1298], ["F", "1a", 0.4657, 0.1276, 0.5839], ["F", "1a", 0.5431, 0.915, 0.1098], ["F", "1a", 0.7601, 0.5156, 0.5926], ["F", "1a", 0.9677, 0.4495, 0.041]]}}, "values": {"formation_energy_eV_per_atom": -1.926, "energy_above_hull_meV_per_atom": 94, "cohesive_energy_eV_per_atom": 3.71, "band_gap_eV": 0.0, "states_at_fermi_level_per_eV_per_atom": 0.26, "unenhanced_sommerfeld_coefficient_mJ_per_K2_per_mol_of_atoms": 0.62, "density_g_per_cm3": 4.37, "volume_Å3_per_atom": 13.06, "magnetic_order": "ferromagnetic", "kind_of_order_is_decided_in_this_method": true, "net_moment_μB_per_formula_unit": 2.0, "dimensions_of_bonding": 3, "is_polar": true, "nearest_neighbours_Å": {"Cu–F": 1.9, "K–F": 2.52}, "neighbours": {"K": "9 F at 2.52 to 3.03 Å [2 more F at 3.31 to 3.36 Å]", "Cu1": "6 F (5 at 1.90 to 2.19 and 1 at 2.62 Å) [CuF₆ octahedron, uneven bonds, angles 76 to 98°]", "Cu2": "6 F (4 at 1.92 to 2.11 and 2 at 2.42 to 2.62 Å)", "Cu3": "6 F at 1.97 to 2.44 Å [CuF₆ octahedron, uneven bonds, angles 72 to 107°]", "F1": "3 Cu (1 at 1.90, 1 at 2.22 and 1 at 2.62 Å, the nearest two 152° apart) and 2 K at 2.77 and 2.91 Å", "F2": "3 Cu (1 at 1.90, 1 at 1.96 and 1 at 2.44 Å, the nearest two 109° apart) and 1 K at 2.54 Å", "F3": "3 Cu (1 at 1.97, 1 at 2.10 and 1 at 2.11 Å) and 1 K at 2.86 Å", "F4": "3 Cu (1 at 2.02, 1 at 2.08 and 1 at 2.19 Å) and 2 K at 2.55 and 3.03 Å", "F5": "3 Cu (1 at 1.92, 1 at 1.99 and 1 at 2.62 Å, the nearest two 136° apart) and 1 K at 2.83 Å", "F6": "3 Cu (1 at 1.98, 1 at 2.02 and 1 at 2.42 Å, the nearest two 165° apart) and 2 K at 2.52 and 3.03 Å"}, "shortest_distances_of_other_pairs_Å": {"Cu–Cu": 2.96, "K–Cu": 3.2}, "lowest_mixture_of_other_formulas": [{"formula": "KCuF3", "space_group": "I4/mcm", "share_of_atoms": 0.5, "formation_energy_eV_per_atom": -2.39, "structure_is_from": "the Materials Project"}, {"formula": "CuF2", "space_group": "P2_1/c", "share_of_atoms": 0.45, "formation_energy_eV_per_atom": -1.833, "structure_is_from": "the Materials Project"}, {"formula": "Cu", "share_of_atoms": 0.05}], "energy_above_that_mixture_meV_per_atom": 94}, "notes_on_the_results": {"notes": ["DFT reaches this structure both by itself and after a learned potential has taken the relaxation's first steps. No distortion of lower symmetry was looked for, except any that an order of spins or orbitals brings, so the crystal may be unstable against one.", "The states at the Fermi level are averaged over about 0.1 eV. Its bands overlap so little that this average may be what gives it most of them, so they and the Sommerfeld coefficient are only rough.", "Through its 6 F, Cu1 shares edges with 3 Cu, and corners with 6 Cu (Cu–F–Cu 130 to 165°). Through its 6 F, Cu2 shares a face with 1 Cu, edges with 3 Cu, and corners with 3 Cu (Cu–F–Cu 114 to 136°). Through its 6 F, Cu3 shares a face with 1 Cu, and corners with 9 Cu (Cu–F–Cu 114 to 165°). That count leaves out K.", "Any gap is under 0.05 eV, as the valence and conduction bands touch or nearly do."]}, "run_times": {"relaxation_and_ground_state": ["The learned potential PET-MAD, first guess at the structure, which DFT may not use (10 atoms): 16 s on 4 vCPUs (AMD EPYC).", "r²SCAN single point, 3 runs (10 atoms): from 30 s (80 k-points, spin-polarised) to 43 s (4×4×4 k-mesh, spin-polarised) on 4 vCPUs (Intel Xeon), summing to 1.8 min.", "r²SCAN single point, 41 runs (spin-polarised): from 11 s (10 atoms, 150 k-points, light settings) to 2.4 min (20 atoms, 450 k-points) on 16 vCPUs (Intel Xeon), summing to 20 min.", "r²SCAN relaxation, 3 runs (spin-polarised): from 32 s (10 atoms, 5×5×5 k-mesh, 5 steps) to 4.1 min (20 atoms, 450 k-points, 5 steps) on 16 vCPUs (Intel Xeon), summing to 6.3 min.", "r²SCAN single point with band energies, 4 runs (10 atoms, 900 k-points, spin-polarised): from 92 s (bands at 14 k-points) to 2.4 min (bands at 871 k-points) on 16 vCPUs (Intel Xeon), summing to 8.0 min.", "Together these used 9.3 vCPU-hours."]}}